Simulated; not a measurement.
{"formula": "Cu5Sn4", "space_group": "P2_1/c", "property": "relaxed structure and formation energy", "method": {"name": "r²SCAN", "program": "dft", "known_error": "On alloys and other crystals with few anions or none in our tests, it missed measured formation enthalpies by 0.05 eV per atom and volumes by 1.5% on average. Its competing phases and elements may have used any of our builds. Put on one zero, their energies agreed within 0.13 meV per atom in nine of ten, but about one magnetic run in fifty ended in another state."}, "notes": ["A learned potential took the relaxation's first steps, and DFT finished it. No distortion of lower symmetry was looked for, except any that an order of spins or orbitals brings, so the crystal may be unstable against one.", "The values with spin–orbit coupling rest on a further run, with no atom moved. All the others leave it out.", "The hull is built from a list of measured and predicted phases of these elements, in the same method. Most of those were relaxed by a learned potential and then loosely by DFT, which in a few left the potential's cell as it was.", "In our tests the cohesive energies of 22 transition metals missed by 0.4 eV per atom on average, and a compound carries its elements' errors in proportion.", "The states at the Fermi level are averaged over about 0.1 eV.", "A label such as Cu1 counts that element's sites, in the structure's order.", "The formation energy is relative to fcc Cu and grey Sn.", "r²SCAN puts grey tin, the reference for Sn, about 0.1 eV per atom too far below white tin, the metal (against the real difference in Mehl et al., arXiv:2010.07168). So a metal's formation energy can be about 0.1 eV too high for each Sn atom, as our fit to measured intermetallics also finds, with a wide scatter. That changes its energy above the hull only where elemental Sn is a competing phase."], "values": {"formation_energy_eV_per_atom": 0.023, "energy_above_hull_meV_per_atom": 23, "cohesive_energy_eV_per_atom": 3.59, "band_gap_eV": 0.0, "states_at_fermi_level_per_eV_per_atom": 0.32, "unenhanced_sommerfeld_coefficient_mJ_per_K2_per_mol_of_atoms": 0.75, "density_g_per_cm3": 8.38, "volume_Å3_per_atom": 17.46, "magnetic_order": "none", "formation_energy_with_spin_orbit_eV_per_atom": 0.026, "band_gap_with_spin_orbit_eV": 0.0, "states_at_fermi_level_with_spin_orbit_per_eV_per_atom": 0.32, "dimensions_of_bonding": 3, "is_polar": false, "nearest_neighbours_Å": {"Cu–Cu": 2.52, "Cu–Sn": 2.62}, "neighbours": {"Cu1": "4 Cu (2 at 2.55, 1 at 2.63 and 1 at 2.65 Å) and 6 Sn at 2.65 to 2.93 Å", "Cu2": "4 Cu at 2.52 to 2.73 Å and 6 Sn at 2.72 to 2.86 Å", "Cu3": "6 Cu at 2.61 to 2.73 Å and 5 Sn at 2.62 to 2.75 Å", "Cu4 and Cu5": "3 Cu at 2.52 to 2.64 Å and 6 Sn at 2.68 to 2.82 Å", "Sn1": "8 Cu at 2.65 to 2.77 Å and 2 Sn at 3.26 and 3.32 Å", "Sn2 and Sn3": "7 Cu at 2.62 to 2.93 Å and 4 Sn at 3.26 to 3.38 Å", "Sn4": "7 Cu at 2.68 to 2.80 Å and 3 Sn (1 at 3.31, 1 at 3.33 and 1 at 3.38 Å)"}, "lowest_mixture_of_other_formulas": [{"formula": "Cu", "share_of_atoms": 0.556}, {"formula": "Sn", "share_of_atoms": 0.444}], "energy_above_that_mixture_meV_per_atom": 23}, "structure": {"cell": {"a": 9.912, "b": 7.306, "c": 9.831, "beta": 118.03}, "sites": [["Cu", "4e", 0.0561, 0.2259, 0.4424], ["Cu", "4e", 0.1895, 0.7454, 0.3129], ["Cu", "4e", 0.192, 0.5889, 0.0625], ["Cu", "4e", 0.315, 0.2261, 0.6838], ["Cu", "4e", 0.4305, 0.7439, 0.5675], ["Sn", "4e", 0.071, 0.0967, 0.7143], ["Sn", "4e", 0.1843, 0.5533, 0.5636], ["Sn", "4e", 0.3239, 0.0859, 0.4235], ["Sn", "4e", 0.4571, 0.5936, 0.3311]], "relaxed_in": "r²SCAN", "before_relaxation": {"source": "a calculated one from the Materials Project", "space_group": "P2_1/c", "cell": {"a": 9.849, "b": 7.359, "c": 9.806, "beta": 117.66}, "sites": [["Cu", "4e", 0.0585, 0.2244, 0.4424], ["Cu", "4e", 0.1897, 0.745, 0.3125], ["Cu", "4e", 0.1909, 0.5905, 0.0624], ["Cu", "4e", 0.3158, 0.2241, 0.6843], ["Cu", "4e", 0.4295, 0.7432, 0.5672], ["Sn", "4e", 0.071, 0.095, 0.7148], ["Sn", "4e", 0.1841, 0.5518, 0.5642], ["Sn", "4e", 0.3238, 0.084, 0.4231], ["Sn", "4e", 0.457, 0.5923, 0.3307]]}}, "notes_on_the_results": {"notes": ["Another structure of this formula, one from the Materials Project in space group C2, lies 4 meV per atom above the crystal, which counts as a tie, and has nearly the same volume.", "The relaxed crystal is itself among the listed phases, one from the Materials Project, and the Materials Project or the COD lists a sample in its space group.", "No lower state came from starting with parallel spins."]}, "run_times": {"relaxation_and_ground_state": ["The learned potential PET-MAD, first guess at the structure, which DFT may not use (36 atoms): 20 s on 4 vCPUs (AMD EPYC).", "r²SCAN single point, 5 runs (36 atoms): from 19 s (60 k-points, light settings) to 50 s (150 k-points) on 16 vCPUs (AMD EPYC), summing to 2.8 min.", "r²SCAN relaxation, 2 runs (36 atoms): 55 s (72 k-points, 4 steps) and 60 s (150 k-points, 3 steps) on 16 vCPUs (AMD EPYC).", "r²SCAN single point with band energies (36 atoms, 80 k-points, bands at 136 k-points): 83 s on 16 vCPUs (AMD EPYC).", "r²SCAN single point with density of states (36 atoms, 36 k-points, 288-point k-mesh for the density of states): 62 s on 16 vCPUs (AMD EPYC).", "r²SCAN+SOC single point with density of states (36 atoms, 36 k-points, 288-point k-mesh for the density of states): 4.2 min on 16 vCPUs (AMD EPYC).", "Together these used 3.1 vCPU-hours."]}}